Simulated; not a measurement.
{"material": "amorphous Be₀.₆La₀.₄O₁.₂ on 4H-SiC", "family": "amorphous insulators on GaN and silicon carbide", "design": {"channel": "4H-SiC", "host": "Be", "guest": "La", "share": 0.4, "nitrogen": 0}, "what": "one periodic stack of amorphous Be₀.₆La₀.₄O₁.₂ and 4H-SiC(0001), with two interfaces", "formula": "Be30La20C120H24O72Si120", "method": "Quenched from the melt with the learned potential PET-MAD, and partly relaxed in r²SCAN with the channel's inner planes held. The barriers use this stack's line-up, HSE06 edges for the channel, and dielectric-dependent PBE0 edges for the vibrating glass. The channel is two mirrored halves, whose backs are capped with hydrogen and face each other across a gap.", "check_against_measurements": {"summary": "Barriers for holes were compared with 18 photoemission values from three groups, mostly of simple oxides on GaN. A change of insulator within one group's values was 0.63 eV off, against 1.03 eV for predicting no change, but among the metal oxides alone it was hardly better than predicting no change. Barriers for electrons failed the same check (1.6 eV off, no better than no change), and oxynitrides, the interface's own dipole and the other properties are unchecked.", "properties": {"barrier for holes": {"bar": "missed, with an error in a change of 0.63 eV, where 0.5 was allowed and predicting no change gives 1.03", "least_change_taken_as_resolved": "0.65 eV"}}, "failed": {"barrier for electrons": "an error in a change of 1.63 eV, against a bar of 0.50 and 1.60 for predicting no change"}}, "known_limit": "Against 12 measured cases on GaN and SiC, ten of this method's conduction edges were within about 0.8 eV, as often high as low. MgO's was about 3 eV too low, and that of an oxide of Al and Ti 1.5 eV too high. So a change in the barrier for electrons between insulators was no better than predicting none.", "caveats": ["By our own rule, a cell is partly crystallised if its cations' strongest Bragg peak is over half a perfect crystal's. Glassy ones have 0.15 to 0.4 of it, and some lie between.", "The hybrid's gaps of these glasses can miss those of real films by about 2 eV either way. Silica's is 9.9 eV against a measured 8.9 (Afanas'ev and Stesmans, 2000), and MgO's barriers on GaN are 2.3 eV for holes and 0.1 for electrons, against a measured 1.2 and 2.8 (Supardan and colleagues, 2019)."], "quench_ps": 14.1, "partly_crystallised": false, "strongest_bragg_peak_of_the_cations": 0.158, "barriers_ev": {"electrons": 1.153, "holes": 1.856}, "r2scan_gap_at_one_k_point_ev": 3.006, "largest_force_left_ev_angstrom": 0.027, "structure_from_learned_potential": {"lattice_angstrom": [[9.228, 5.328, 0.0], [-9.228, 5.328, 0.0], [0.0, 0.0, 44.221]], "sites_fractional": [["Si", 0.0011, 0.5035, 0.6181], ["Si", 0.1664, 0.8382, 0.6192], ["Si", 0.0008, 0.0018, 0.6184], ["Si", 0.1643, 0.3331, 0.6197], ["Si", 0.3354, 0.6673, 0.6205], ["Si", 0.3359, 0.1659, 0.6193], ["Si", 0.5013, 0.4965, 0.6213], ["Si", 0.666, 0.8329, 0.6194], ["Si", 0.4992, 0.9948, 0.6209], ["Si", 0.6638, 0.3299, 0.6193], ["Si", 0.8366, 0.6707, 0.6189], ["Si", 0.8343, 0.1732, 0.6198], ["C", 0.1689, 0.6709, 0.6062], ["C", 0.3354, 1.0, 0.6057], ["C", 0.1691, 0.1683, 0.606], ["C", 0.3342, 0.4991, 0.6069], ["C", 0.4999, 0.8322, 0.6049], ["C", 0.4999, 0.3325, 0.6052], ["C", 0.6664, 0.6654, 0.6061], ["C", 0.8338, 0.0038, 0.6064], ["C", 0.6649, 0.1641, 0.6059], ["C", 0.8314, 0.4997, 0.6059], ["C", 0.0013, 0.8359, 0.604], ["C", 0.0003, 0.3354, 0.6045], ["Si", 0.1675, 0.6678, 0.5629], ["Si", 0.3339, 0.9998, 0.5628], ["Si", 0.1673, 0.1671, 0.5628], ["Si", 0.3338, 0.5, 0.5634], ["Si", 0.4998, 0.8331, 0.5627], ["Si", 0.4999, 0.3333, 0.5627], ["Si", 0.666, 0.666, 0.5631], ["Si", 0.8331, 0.0008, 0.563], ["Si", 0.6661, 0.1657, 0.5629], ["Si", 0.8326, 0.4998, 0.5628], ["Si", 0.0003, 0.8338, 0.5621], ["Si", 0.9999, 0.3334, 0.5623], ["C", 0.1667, 0.5, 0.5487], ["C", 0.3333, 0.8333, 0.5487], ["C", 0.1667, 1.0, 0.5487], ["C", 0.3333, 0.3333, 0.5487], ["C", 0.5, 0.6667, 0.5487], ["C", 0.5, 0.1667, 0.5487], ["C", 0.6667, 0.5, 0.5487], ["C", 0.8333, 0.8333, 0.5487], ["C", 0.6667, 1.0, 0.5487], ["C", 0.8333, 0.3333, 0.5487], ["C", 0.0, 0.6667, 0.5487], ["C", 0.0, 0.1667, 0.5487], ["Si", 0.1667, 0.5, 0.5058], ["Si", 0.3333, 0.8333, 0.5058], ["Si", 0.1667, 1.0, 0.5058], ["Si", 0.3333, 0.3333, 0.5058], ["Si", 0.5, 0.6667, 0.5058], ["Si", 0.5, 0.1667, 0.5058], ["Si", 0.6667, 0.5, 0.5058], ["Si", 0.8333, 0.8333, 0.5058], ["Si", 0.6667, 1.0, 0.5058], ["Si", 0.8333, 0.3333, 0.5058], ["Si", 0.0, 0.6667, 0.5058], ["Si", 0.0, 0.1667, 0.5058], ["C", 0.1667, 0.6667, 0.4916], ["C", 0.3333, 0.0, 0.4916], ["C", 0.1667, 0.1667, 0.4916], ["C", 0.3333, 0.5, 0.4916], ["C", 0.5, 0.8333, 0.4916], ["C", 0.5, 0.3333, 0.4916], ["C", 0.6667, 0.6667, 0.4916], ["C", 0.8333, 0.0, 0.4916], ["C", 0.6667, 0.1667, 0.4916], ["C", 0.8333, 0.5, 0.4916], ["C", 0.0, 0.8333, 0.4916], ["C", 0.0, 0.3333, 0.4916], ["Si", 0.1667, 0.6667, 0.4489], ["Si", 0.3333, 0.0, 0.4489], ["Si", 0.1667, 0.1667, 0.4489], ["Si", 0.3333, 0.5, 0.4489], ["Si", 0.5, 0.8333, 0.4489], ["Si", 0.5, 0.3333, 0.4489], ["Si", 0.6667, 0.6667, 0.4489], ["Si", 0.8333, 0.0, 0.4489], ["Si", 0.6667, 0.1667, 0.4489], ["Si", 0.8333, 0.5, 0.4489], ["Si", 0.0, 0.8333, 0.4489], ["Si", 0.0, 0.3333, 0.4489], ["C", 1.0, 0.5, 0.4348], ["C", 0.1667, 0.8333, 0.4348], ["C", 0.0, 0.0, 0.4348], ["C", 0.1667, 0.3333, 0.4348], ["C", 0.3333, 0.6667, 0.4348], ["C", 0.3333, 0.1667, 0.4348], ["C", 0.5, 0.5, 0.4348], ["C", 0.6667, 0.8333, 0.4348], ["C", 0.5, 1.0, 0.4348], ["C", 0.6667, 0.3333, 0.4348], ["C", 0.8333, 0.6667, 0.4348], ["C", 0.8333, 0.1667, 0.4348], ["Si", 1.0, 0.5, 0.392], ["Si", 0.1667, 0.8333, 0.392], ["Si", 0.0, 0.0, 0.392], ["Si", 0.1667, 0.3333, 0.392], ["Si", 0.3333, 0.6667, 0.392], ["Si", 0.3333, 0.1667, 0.392], ["Si", 0.5, 0.5, 0.392], ["Si", 0.6667, 0.8333, 0.392], ["Si", 0.5, 1.0, 0.392], ["Si", 0.6667, 0.3333, 0.392], ["Si", 0.8333, 0.6667, 0.392], ["Si", 0.8333, 0.1667, 0.392], ["C", 0.1667, 0.6667, 0.3777], ["C", 0.3333, 0.0, 0.3777], ["C", 0.1667, 0.1667, 0.3777], ["C", 0.3333, 0.5, 0.3777], ["C", 0.5, 0.8333, 0.3777], ["C", 0.5, 0.3333, 0.3777], ["C", 0.6667, 0.6667, 0.3777], ["C", 0.8333, 0.0, 0.3777], ["C", 0.6667, 0.1667, 0.3777], ["C", 0.8333, 0.5, 0.3777], ["C", 0.0, 0.8333, 0.3777], ["C", 0.0, 0.3333, 0.3777], ["H", 0.1667, 0.6667, 0.3535], ["H", 0.3333, 0.0, 0.3535], ["H", 0.1667, 0.1667, 0.3535], ["H", 0.3333, 0.5, 0.3535], ["H", 0.5, 0.8333, 0.3535], ["H", 0.5, 0.3333, 0.3535], ["H", 0.6667, 0.6667, 0.3535], ["H", 0.8333, 0.0, 0.3535], ["H", 0.6667, 0.1667, 0.3535], ["H", 0.8333, 0.5, 0.3535], ["H", 0.0, 0.8333, 0.3535], ["H", 0.0, 0.3333, 0.3535], ["Si", 0.0077, 0.5065, 0.0021], ["Si", 0.1703, 0.8339, 0.9998], ["Si", 0.9969, 0.9997, 0.9976], ["Si", 0.1668, 0.337, 0.9991], ["Si", 0.3371, 0.6715, 0.0023], ["Si", 0.3319, 0.1625, 0.9983], ["Si", 0.4999, 0.502, 0.0002], ["Si", 0.6673, 0.8394, 0.0014], ["Si", 0.4992, 0.0006, 0.0005], ["Si", 0.6675, 0.3361, 0.9989], ["Si", 0.8296, 0.6665, 0.9998], ["Si", 0.8412, 0.1775, 0.0009], ["C", 0.1709, 0.6713, 0.0157], ["C", 0.3337, 0.0003, 0.0146], ["C", 0.1665, 0.168, 0.0121], ["C", 0.3341, 0.5019, 0.0138], ["C", 0.5012, 0.8371, 0.0157], ["C", 0.4989, 0.3331, 0.0133], ["C", 0.6661, 0.6698, 0.0145], ["C", 0.8356, 0.0055, 0.0139], ["C", 0.6676, 0.1689, 0.013], ["C", 0.8356, 0.5018, 0.0138], ["C", 0.0007, 0.8336, 0.0124], ["C", 0.0053, 0.3395, 0.0158], ["Si", 0.1673, 0.6678, 0.0578], ["Si", 0.3332, 0.0, 0.0571], ["Si", 0.1665, 0.1668, 0.0559], ["Si", 0.3333, 0.4998, 0.057], ["Si", 0.5001, 0.8341, 0.0578], ["Si", 0.4995, 0.3329, 0.0564], ["Si", 0.6666, 0.6671, 0.0571], ["Si", 0.8342, 0.0011, 0.0568], ["Si", 0.6665, 0.1671, 0.0566], ["Si", 0.8334, 0.5002, 0.0568], ["Si", 0.0002, 0.8336, 0.0562], ["Si", 0.0011, 0.3342, 0.0577], ["C", 0.1667, 0.5, 0.0711], ["C", 0.3333, 0.8333, 0.0711], ["C", 0.1667, 1.0, 0.0711], ["C", 0.3333, 0.3333, 0.0711], ["C", 0.5, 0.6667, 0.0711], ["C", 0.5, 0.1667, 0.0711], ["C", 0.6667, 0.5, 0.0711], ["C", 0.8333, 0.8333, 0.0711], ["C", 0.6667, 1.0, 0.0711], ["C", 0.8333, 0.3333, 0.0711], ["C", 0.0, 0.6667, 0.0711], ["C", 0.0, 0.1667, 0.0711], ["Si", 0.1667, 0.5, 0.1139], ["Si", 0.3333, 0.8333, 0.1139], ["Si", 0.1667, 1.0, 0.1139], ["Si", 0.3333, 0.3333, 0.1139], ["Si", 0.5, 0.6667, 0.1139], ["Si", 0.5, 0.1667, 0.1139], ["Si", 0.6667, 0.5, 0.1139], ["Si", 0.8333, 0.8333, 0.1139], ["Si", 0.6667, 1.0, 0.1139], ["Si", 0.8333, 0.3333, 0.1139], ["Si", 0.0, 0.6667, 0.1139], ["Si", 0.0, 0.1667, 0.1139], ["C", 0.1667, 0.6667, 0.1281], ["C", 0.3333, 0.0, 0.1281], ["C", 0.1667, 0.1667, 0.1281], ["C", 0.3333, 0.5, 0.1281], ["C", 0.5, 0.8333, 0.1281], ["C", 0.5, 0.3333, 0.1281], ["C", 0.6667, 0.6667, 0.1281], ["C", 0.8333, 0.0, 0.1281], ["C", 0.6667, 0.1667, 0.1281], ["C", 0.8333, 0.5, 0.1281], ["C", 0.0, 0.8333, 0.1281], ["C", 0.0, 0.3333, 0.1281], ["Si", 0.1667, 0.6667, 0.1708], ["Si", 0.3333, 0.0, 0.1708], ["Si", 0.1667, 0.1667, 0.1708], ["Si", 0.3333, 0.5, 0.1708], ["Si", 0.5, 0.8333, 0.1708], ["Si", 0.5, 0.3333, 0.1708], ["Si", 0.6667, 0.6667, 0.1708], ["Si", 0.8333, 0.0, 0.1708], ["Si", 0.6667, 0.1667, 0.1708], ["Si", 0.8333, 0.5, 0.1708], ["Si", 0.0, 0.8333, 0.1708], ["Si", 0.0, 0.3333, 0.1708], ["C", 1.0, 0.5, 0.1849], ["C", 0.1667, 0.8333, 0.1849], ["C", 0.0, 0.0, 0.1849], ["C", 0.1667, 0.3333, 0.1849], ["C", 0.3333, 0.6667, 0.1849], ["C", 0.3333, 0.1667, 0.1849], ["C", 0.5, 0.5, 0.1849], ["C", 0.6667, 0.8333, 0.1849], ["C", 0.5, 1.0, 0.1849], ["C", 0.6667, 0.3333, 0.1849], ["C", 0.8333, 0.6667, 0.1849], ["C", 0.8333, 0.1667, 0.1849], ["Si", 1.0, 0.5, 0.2278], ["Si", 0.1667, 0.8333, 0.2278], ["Si", 0.0, 0.0, 0.2278], ["Si", 0.1667, 0.3333, 0.2278], ["Si", 0.3333, 0.6667, 0.2278], ["Si", 0.3333, 0.1667, 0.2278], ["Si", 0.5, 0.5, 0.2278], ["Si", 0.6667, 0.8333, 0.2278], ["Si", 0.5, 1.0, 0.2278], ["Si", 0.6667, 0.3333, 0.2278], ["Si", 0.8333, 0.6667, 0.2278], ["Si", 0.8333, 0.1667, 0.2278], ["C", 0.1667, 0.6667, 0.242], ["C", 0.3333, 0.0, 0.242], ["C", 0.1667, 0.1667, 0.242], ["C", 0.3333, 0.5, 0.242], ["C", 0.5, 0.8333, 0.242], ["C", 0.5, 0.3333, 0.242], ["C", 0.6667, 0.6667, 0.242], ["C", 0.8333, 0.0, 0.242], ["C", 0.6667, 0.1667, 0.242], ["C", 0.8333, 0.5, 0.242], ["C", 0.0, 0.8333, 0.242], ["C", 0.0, 0.3333, 0.242], ["H", 0.1667, 0.6667, 0.2662], ["H", 0.3333, 0.0, 0.2662], ["H", 0.1667, 0.1667, 0.2662], ["H", 0.3333, 0.5, 0.2662], ["H", 0.5, 0.8333, 0.2662], ["H", 0.5, 0.3333, 0.2662], ["H", 0.6667, 0.6667, 0.2662], ["H", 0.8333, 0.0, 0.2662], ["H", 0.6667, 0.1667, 0.2662], ["H", 0.8333, 0.5, 0.2662], ["H", 0.0, 0.8333, 0.2662], ["H", 0.0, 0.3333, 0.2662], ["La", 0.3755, 0.8492, 0.8825], ["O", 0.5016, 0.3142, 0.7063], ["O", 0.35, 0.162, 0.6569], ["Be", 0.9911, 0.8503, 0.6683], ["Be", 0.8114, 0.5304, 0.7433], ["Be", 0.0613, 0.3769, 0.8384], ["La", 0.1114, 0.0517, 0.9169], ["O", 0.2403, 0.2934, 0.7209], ["O", 0.6018, 0.1178, 0.8826], ["O", 0.5509, 0.7909, 0.832], ["La", 0.732, 0.1022, 0.9224], ["O", 0.0596, 0.7849, 0.7952], ["O", 0.5299, 0.8371, 0.9172], ["O", 0.9885, 0.3698, 0.9146], ["La", 0.69, 0.6861, 0.6976], ["O", 0.1908, 0.8247, 0.9622], ["O", 0.9395, 0.4809, 0.7459], ["La", 0.3966, 0.0772, 0.8134], ["O", 0.287, 0.9887, 0.7075], ["O", 0.1789, 0.4873, 0.864], ["Be", 0.6612, 0.3593, 0.7176], ["Be", 0.4992, 0.835, 0.9517], ["O", 0.0016, 0.9945, 0.6555], ["Be", 0.3884, 0.3037, 0.7289], ["O", 0.6683, 0.3533, 0.962], ["O", 0.811, 0.9096, 0.7369], ["Be", 0.6374, 0.4803, 0.9513], ["Be", 0.6298, 0.7352, 0.8524], ["O", 0.8418, 0.5409, 0.8113], ["O", 0.9776, 0.9865, 0.9613], ["Be", 0.335, 0.9923, 0.9477], ["O", 0.3578, 0.2346, 0.8466], ["La", 0.1396, 0.25, 0.7785], ["Be", 0.6864, 0.1931, 0.8524], ["O", 0.4921, 0.9733, 0.6582], ["Be", 0.2916, 0.0066, 0.6734], ["O", 0.2956, 0.2995, 0.9039], ["O", 0.5053, 0.5012, 0.9628], ["La", 0.4671, 0.9418, 0.7311], ["O", 0.7354, 0.2568, 0.7091], ["O", 0.0813, 0.021, 0.8628], ["La", 0.8188, 0.307, 0.7876], ["Be", 0.8447, 0.042, 0.7572], ["O", 0.3513, 0.6779, 0.6574], ["O", 0.6581, 0.4977, 0.9163], ["O", 0.3252, 0.499, 0.7877], ["La", 0.9058, 0.5637, 0.9241], ["Be", 0.9117, 0.6624, 0.7874], ["O", 0.0412, 0.5223, 0.9649], ["O", 0.7868, 0.7896, 0.8418], ["O", 0.6868, 0.3685, 0.8546], ["O", 0.8727, 0.2897, 0.8475], ["O", 0.7986, 0.645, 0.9633], ["Be", 0.0835, 0.502, 0.8897], ["Be", 0.2219, 0.9887, 0.7378], ["O", 0.5969, 0.2881, 0.8027], ["Be", 0.5611, 0.3663, 0.7773], ["O", 0.2771, 0.8401, 0.836], ["O", 0.3241, 0.1273, 0.962], ["O", 0.0067, 0.5007, 0.655], ["Be", 0.7309, 0.2463, 0.6747], ["Be", 0.5053, 0.826, 0.6689], ["La", 0.0257, 0.1362, 0.6995], ["O", 0.9116, 0.1991, 0.7449], ["La", 0.0334, 0.6388, 0.7008], ["Be", 0.0133, 0.3654, 0.6673], ["O", 0.652, 0.828, 0.6561], ["Be", 0.6751, 0.4382, 0.821], ["O", 0.2946, 0.9679, 0.766], ["Be", 0.9345, 0.8565, 0.7379], ["Be", 0.8529, 0.4246, 0.8556], ["O", 0.1373, 0.3277, 0.6565], ["Be", 0.0141, 0.3569, 0.9493], ["La", 0.3154, 0.5476, 0.7076], ["O", 0.8465, 0.0295, 0.7914], ["O", 0.3229, 0.0029, 0.912], ["La", 0.2234, 0.6737, 0.7885], ["O", 0.3446, 0.6883, 0.9644], ["O", 0.2505, 0.6972, 0.7339], ["O", 0.5379, 0.6262, 0.8773], ["O", 0.0347, 0.3843, 0.7021], ["O", 0.9505, 0.7844, 0.9042], ["O", 0.5063, 0.4728, 0.6583], ["O", 0.5749, 0.509, 0.8013], ["Be", 0.1967, 0.6789, 0.9497], ["O", 0.1147, 0.253, 0.8331], ["O", 0.5132, 0.7945, 0.7036], ["La", 0.4943, 0.2695, 0.8937], ["O", 0.7834, 0.5298, 0.7076], ["O", 0.4856, 0.9823, 0.9625], ["O", 0.8522, 0.6921, 0.7573], ["O", 0.6284, 0.0726, 0.8264], ["O", 0.1663, 0.0681, 0.806], ["O", 0.9625, 0.833, 0.7032], ["La", 0.7271, 0.7615, 0.9191], ["Be", 0.1839, 0.1412, 0.8399], ["O", 0.862, 0.6984, 0.6552], ["O", 0.5199, 0.5872, 0.7429], ["La", 0.8779, 0.0468, 0.8459], ["O", 0.971, 0.5503, 0.8735], ["O", 0.8692, 0.2187, 0.9648], ["O", 0.844, 0.2093, 0.6575], ["O", 0.8473, 0.0027, 0.8992], ["O", 0.648, 0.8473, 0.9648], ["O", 0.6463, 0.3101, 0.6565], ["La", 0.3336, 0.5029, 0.9226], ["Be", 0.9021, 0.3308, 0.7248], ["O", 0.1567, 0.3503, 0.9619], ["La", 0.6715, 0.7567, 0.7831], ["Be", 0.1312, 0.9442, 0.7822], ["Be", 0.4966, 0.3178, 0.6712], ["O", 0.5057, 0.876, 0.7804], ["O", 0.1589, 0.8614, 0.6569], ["La", 0.3696, 0.4621, 0.8409], ["La", 0.0039, 0.7744, 0.8506], ["Be", 0.5602, 0.9185, 0.8136], ["O", 0.0838, 0.9887, 0.75], ["Be", 0.4458, 0.4806, 0.7712], ["O", 0.1924, 0.6462, 0.9144], ["O", 0.0592, 0.4328, 0.8044], ["O", 0.6745, 0.3893, 0.7533], ["O", 0.4009, 0.3112, 0.7645]]}, "structure_after_r2scan": {"lattice_angstrom": [[9.228, 5.328, 0.0], [-9.228, 5.328, 0.0], [0.0, 0.0, 44.221]], "sites_fractional": [["Si", 0.9996, 0.5019, 0.6182], ["Si", 0.1642, 0.8363, 0.6192], ["Si", 0.9987, 0.0, 0.6185], ["Si", 0.1624, 0.332, 0.62], ["Si", 0.3337, 0.6662, 0.6202], ["Si", 0.3334, 0.1642, 0.6192], ["Si", 0.4991, 0.495, 0.6212], ["Si", 0.6644, 0.8307, 0.6193], ["Si", 0.499, 0.9934, 0.6211], ["Si", 0.662, 0.3283, 0.6193], ["Si", 0.8346, 0.6688, 0.6187], ["Si", 0.8323, 0.1712, 0.6196], ["C", 0.167, 0.6694, 0.6061], ["C", 0.3342, 0.9984, 0.6059], ["C", 0.1669, 0.167, 0.6061], ["C", 0.3324, 0.4977, 0.6069], ["C", 0.4989, 0.8309, 0.6047], ["C", 0.4982, 0.331, 0.6052], ["C", 0.6648, 0.6637, 0.6059], ["C", 0.8321, 0.0021, 0.6064], ["C", 0.6636, 0.1631, 0.6057], ["C", 0.8301, 0.4982, 0.6059], ["C", 0.9996, 0.8346, 0.604], ["C", 0.9988, 0.3341, 0.6045], ["Si", 0.1672, 0.6677, 0.563], ["Si", 0.3338, 0.9995, 0.563], ["Si", 0.167, 0.167, 0.5629], ["Si", 0.3335, 0.4996, 0.5635], ["Si", 0.4996, 0.833, 0.5627], ["Si", 0.4996, 0.333, 0.5627], ["Si", 0.6657, 0.6656, 0.5631], ["Si", 0.8328, 0.0006, 0.5631], ["Si", 0.6658, 0.1654, 0.5629], ["Si", 0.8323, 0.4994, 0.5629], ["Si", 0.0001, 0.8336, 0.5621], ["Si", 0.9997, 0.3332, 0.5624], ["C", 0.1667, 0.5, 0.5487], ["C", 0.3333, 0.8333, 0.5487], ["C", 0.1667, 1.0, 0.5487], ["C", 0.3333, 0.3333, 0.5487], ["C", 0.5, 0.6667, 0.5487], ["C", 0.5, 0.1667, 0.5487], ["C", 0.6667, 0.5, 0.5487], ["C", 0.8333, 0.8333, 0.5487], ["C", 0.6667, 1.0, 0.5487], ["C", 0.8333, 0.3333, 0.5487], ["C", 0.0, 0.6667, 0.5487], ["C", 0.0, 0.1667, 0.5487], ["Si", 0.1667, 0.5, 0.5058], ["Si", 0.3333, 0.8333, 0.5058], ["Si", 0.1667, 1.0, 0.5058], ["Si", 0.3333, 0.3333, 0.5058], ["Si", 0.5, 0.6667, 0.5058], ["Si", 0.5, 0.1667, 0.5058], ["Si", 0.6667, 0.5, 0.5058], ["Si", 0.8333, 0.8333, 0.5058], ["Si", 0.6667, 1.0, 0.5058], ["Si", 0.8333, 0.3333, 0.5058], ["Si", 0.0, 0.6667, 0.5058], ["Si", 0.0, 0.1667, 0.5058], ["C", 0.1667, 0.6667, 0.4916], ["C", 0.3333, 0.0, 0.4916], ["C", 0.1667, 0.1667, 0.4916], ["C", 0.3333, 0.5, 0.4916], ["C", 0.5, 0.8333, 0.4916], ["C", 0.5, 0.3333, 0.4916], ["C", 0.6667, 0.6667, 0.4916], ["C", 0.8333, 0.0, 0.4916], ["C", 0.6667, 0.1667, 0.4916], ["C", 0.8333, 0.5, 0.4916], ["C", 0.0, 0.8333, 0.4916], ["C", 0.0, 0.3333, 0.4916], ["Si", 0.1667, 0.6667, 0.4489], ["Si", 0.3333, 0.0, 0.4489], ["Si", 0.1667, 0.1667, 0.4489], ["Si", 0.3333, 0.5, 0.4489], ["Si", 0.5, 0.8333, 0.4489], ["Si", 0.5, 0.3333, 0.4489], ["Si", 0.6667, 0.6667, 0.4489], ["Si", 0.8333, 0.0, 0.4489], ["Si", 0.6667, 0.1667, 0.4489], ["Si", 0.8333, 0.5, 0.4489], ["Si", 0.0, 0.8333, 0.4489], ["Si", 0.0, 0.3333, 0.4489], ["C", 1.0, 0.5, 0.4348], ["C", 0.1667, 0.8333, 0.4348], ["C", 0.0, 0.0, 0.4348], ["C", 0.1667, 0.3333, 0.4348], ["C", 0.3333, 0.6667, 0.4348], ["C", 0.3333, 0.1667, 0.4348], ["C", 0.5, 0.5, 0.4348], ["C", 0.6667, 0.8333, 0.4348], ["C", 0.5, 1.0, 0.4348], ["C", 0.6667, 0.3333, 0.4348], ["C", 0.8333, 0.6667, 0.4348], ["C", 0.8333, 0.1667, 0.4348], ["Si", 1.0, 0.5, 0.392], ["Si", 0.1667, 0.8333, 0.392], ["Si", 0.0, 0.0, 0.392], ["Si", 0.1667, 0.3333, 0.392], ["Si", 0.3333, 0.6667, 0.392], ["Si", 0.3333, 0.1667, 0.392], ["Si", 0.5, 0.5, 0.392], ["Si", 0.6667, 0.8333, 0.392], ["Si", 0.5, 1.0, 0.392], ["Si", 0.6667, 0.3333, 0.392], ["Si", 0.8333, 0.6667, 0.392], ["Si", 0.8333, 0.1667, 0.392], ["C", 0.1667, 0.6667, 0.3777], ["C", 0.3333, 0.0, 0.3777], ["C", 0.1667, 0.1667, 0.3777], ["C", 0.3333, 0.5, 0.3777], ["C", 0.5, 0.8333, 0.3777], ["C", 0.5, 0.3333, 0.3777], ["C", 0.6667, 0.6667, 0.3777], ["C", 0.8333, 0.0, 0.3777], ["C", 0.6667, 0.1667, 0.3777], ["C", 0.8333, 0.5, 0.3777], ["C", 0.0, 0.8333, 0.3777], ["C", 0.0, 0.3333, 0.3777], ["H", 0.1667, 0.6667, 0.3535], ["H", 0.3333, 0.0, 0.3535], ["H", 0.1667, 0.1667, 0.3535], ["H", 0.3333, 0.5, 0.3535], ["H", 0.5, 0.8333, 0.3535], ["H", 0.5, 0.3333, 0.3535], ["H", 0.6667, 0.6667, 0.3535], ["H", 0.8333, 0.0, 0.3535], ["H", 0.6667, 0.1667, 0.3535], ["H", 0.8333, 0.5, 0.3535], ["H", 0.0, 0.8333, 0.3535], ["H", 0.0, 0.3333, 0.3535], ["Si", 0.0065, 0.5037, 0.0024], ["Si", 0.1692, 0.8312, 0.9998], ["Si", 0.9965, 0.9977, 0.9975], ["Si", 0.1657, 0.3341, 0.9994], ["Si", 0.3363, 0.6687, 0.0023], ["Si", 0.3312, 0.1598, 0.9982], ["Si", 0.4992, 0.4997, 1.0], ["Si", 0.6671, 0.8372, 0.0013], ["Si", 0.4988, 0.9982, 0.0004], ["Si", 0.6667, 0.3336, 0.999], ["Si", 0.8284, 0.6642, 0.9997], ["Si", 0.8398, 0.1745, 0.0014], ["C", 0.1702, 0.6691, 0.0157], ["C", 0.3332, 0.998, 0.0146], ["C", 0.1662, 0.1658, 0.0121], ["C", 0.3335, 0.4996, 0.0138], ["C", 0.5007, 0.8348, 0.0156], ["C", 0.4981, 0.3311, 0.0132], ["C", 0.6654, 0.668, 0.0144], ["C", 0.835, 0.0032, 0.014], ["C", 0.6666, 0.1667, 0.0132], ["C", 0.8348, 0.4999, 0.0138], ["C", 0.9999, 0.8315, 0.0123], ["C", 0.0043, 0.337, 0.016], ["Si", 0.1673, 0.6675, 0.0577], ["Si", 0.3331, 0.9995, 0.0569], ["Si", 0.1665, 0.1664, 0.0558], ["Si", 0.3333, 0.4994, 0.0569], ["Si", 0.5, 0.8338, 0.0576], ["Si", 0.4992, 0.3324, 0.0563], ["Si", 0.6664, 0.6669, 0.0569], ["Si", 0.834, 0.0006, 0.0567], ["Si", 0.6662, 0.1666, 0.0566], ["Si", 0.8334, 0.4998, 0.0567], ["Si", 0.0001, 0.833, 0.0561], ["Si", 0.001, 0.3338, 0.0577], ["C", 0.1667, 0.5, 0.0711], ["C", 0.3333, 0.8333, 0.0711], ["C", 0.1667, 1.0, 0.0711], ["C", 0.3333, 0.3333, 0.0711], ["C", 0.5, 0.6667, 0.0711], ["C", 0.5, 0.1667, 0.0711], ["C", 0.6667, 0.5, 0.0711], ["C", 0.8333, 0.8333, 0.0711], ["C", 0.6667, 1.0, 0.0711], ["C", 0.8333, 0.3333, 0.0711], ["C", 0.0, 0.6667, 0.0711], ["C", 0.0, 0.1667, 0.0711], ["Si", 0.1667, 0.5, 0.1139], ["Si", 0.3333, 0.8333, 0.1139], ["Si", 0.1667, 1.0, 0.1139], ["Si", 0.3333, 0.3333, 0.1139], ["Si", 0.5, 0.6667, 0.1139], ["Si", 0.5, 0.1667, 0.1139], ["Si", 0.6667, 0.5, 0.1139], ["Si", 0.8333, 0.8333, 0.1139], ["Si", 0.6667, 1.0, 0.1139], ["Si", 0.8333, 0.3333, 0.1139], ["Si", 0.0, 0.6667, 0.1139], ["Si", 0.0, 0.1667, 0.1139], ["C", 0.1667, 0.6667, 0.1281], ["C", 0.3333, 0.0, 0.1281], ["C", 0.1667, 0.1667, 0.1281], ["C", 0.3333, 0.5, 0.1281], ["C", 0.5, 0.8333, 0.1281], ["C", 0.5, 0.3333, 0.1281], ["C", 0.6667, 0.6667, 0.1281], ["C", 0.8333, 0.0, 0.1281], ["C", 0.6667, 0.1667, 0.1281], ["C", 0.8333, 0.5, 0.1281], ["C", 0.0, 0.8333, 0.1281], ["C", 0.0, 0.3333, 0.1281], ["Si", 0.1667, 0.6667, 0.1708], ["Si", 0.3333, 0.0, 0.1708], ["Si", 0.1667, 0.1667, 0.1708], ["Si", 0.3333, 0.5, 0.1708], ["Si", 0.5, 0.8333, 0.1708], ["Si", 0.5, 0.3333, 0.1708], ["Si", 0.6667, 0.6667, 0.1708], ["Si", 0.8333, 0.0, 0.1708], ["Si", 0.6667, 0.1667, 0.1708], ["Si", 0.8333, 0.5, 0.1708], ["Si", 0.0, 0.8333, 0.1708], ["Si", 0.0, 0.3333, 0.1708], ["C", 1.0, 0.5, 0.1849], ["C", 0.1667, 0.8333, 0.1849], ["C", 0.0, 0.0, 0.1849], ["C", 0.1667, 0.3333, 0.1849], ["C", 0.3333, 0.6667, 0.1849], ["C", 0.3333, 0.1667, 0.1849], ["C", 0.5, 0.5, 0.1849], ["C", 0.6667, 0.8333, 0.1849], ["C", 0.5, 1.0, 0.1849], ["C", 0.6667, 0.3333, 0.1849], ["C", 0.8333, 0.6667, 0.1849], ["C", 0.8333, 0.1667, 0.1849], ["Si", 1.0, 0.5, 0.2278], ["Si", 0.1667, 0.8333, 0.2278], ["Si", 0.0, 0.0, 0.2278], ["Si", 0.1667, 0.3333, 0.2278], ["Si", 0.3333, 0.6667, 0.2278], ["Si", 0.3333, 0.1667, 0.2278], ["Si", 0.5, 0.5, 0.2278], ["Si", 0.6667, 0.8333, 0.2278], ["Si", 0.5, 1.0, 0.2278], ["Si", 0.6667, 0.3333, 0.2278], ["Si", 0.8333, 0.6667, 0.2278], ["Si", 0.8333, 0.1667, 0.2278], ["C", 0.1667, 0.6667, 0.242], ["C", 0.3333, 0.0, 0.242], ["C", 0.1667, 0.1667, 0.242], ["C", 0.3333, 0.5, 0.242], ["C", 0.5, 0.8333, 0.242], ["C", 0.5, 0.3333, 0.242], ["C", 0.6667, 0.6667, 0.242], ["C", 0.8333, 0.0, 0.242], ["C", 0.6667, 0.1667, 0.242], ["C", 0.8333, 0.5, 0.242], ["C", 0.0, 0.8333, 0.242], ["C", 0.0, 0.3333, 0.242], ["H", 0.1667, 0.6667, 0.2662], ["H", 0.3333, 0.0, 0.2662], ["H", 0.1667, 0.1667, 0.2662], ["H", 0.3333, 0.5, 0.2662], ["H", 0.5, 0.8333, 0.2662], ["H", 0.5, 0.3333, 0.2662], ["H", 0.6667, 0.6667, 0.2662], ["H", 0.8333, 0.0, 0.2662], ["H", 0.6667, 0.1667, 0.2662], ["H", 0.8333, 0.5, 0.2662], ["H", 0.0, 0.8333, 0.2662], ["H", 0.0, 0.3333, 0.2662], ["La", 0.3739, 0.8396, 0.8824], ["O", 0.4942, 0.3094, 0.7058], ["O", 0.3453, 0.1597, 0.6568], ["Be", 0.9853, 0.8446, 0.6681], ["Be", 0.8027, 0.5197, 0.743], ["Be", 0.0513, 0.3591, 0.8393], ["La", 0.1074, 0.0375, 0.9167], ["O", 0.2299, 0.2834, 0.7204], ["O", 0.5988, 0.1052, 0.8828], ["O", 0.5575, 0.7886, 0.8313], ["La", 0.7325, 0.0954, 0.9232], ["O", 0.0506, 0.773, 0.7949], ["O", 0.525, 0.8253, 0.9173], ["O", 0.9819, 0.3608, 0.9156], ["La", 0.6834, 0.6761, 0.6969], ["O", 0.1902, 0.8203, 0.9621], ["O", 0.9312, 0.4724, 0.7463], ["La", 0.3885, 0.0636, 0.8129], ["O", 0.2794, 0.9858, 0.7072], ["O", 0.1697, 0.4686, 0.8649], ["Be", 0.6519, 0.3485, 0.7172], ["Be", 0.4977, 0.8289, 0.9519], ["O", 0.9984, 0.9907, 0.6557], ["Be", 0.3797, 0.2965, 0.7285], ["O", 0.6664, 0.3486, 0.962], ["O", 0.8029, 0.9013, 0.7366], ["Be", 0.6352, 0.4749, 0.9512], ["Be", 0.6195, 0.7196, 0.8526], ["O", 0.8308, 0.5314, 0.8104], ["O", 0.9786, 0.985, 0.9613], ["Be", 0.3347, 0.9875, 0.9481], ["O", 0.3488, 0.2169, 0.8468], ["La", 0.1293, 0.2332, 0.7787], ["Be", 0.6798, 0.1787, 0.8524], ["O", 0.4983, 0.9727, 0.6582], ["Be", 0.2799, 0.0052, 0.6734], ["O", 0.293, 0.2901, 0.9036], ["O", 0.5038, 0.4981, 0.9625], ["La", 0.4554, 0.9288, 0.7301], ["O", 0.725, 0.2451, 0.709], ["O", 0.0724, 0.0031, 0.8623], ["La", 0.8111, 0.2979, 0.7882], ["Be", 0.8347, 0.0316, 0.7573], ["O", 0.3487, 0.6775, 0.657], ["O", 0.6543, 0.4883, 0.916], ["O", 0.313, 0.4859, 0.7876], ["La", 0.9048, 0.556, 0.925], ["Be", 0.9021, 0.6528, 0.7866], ["O", 0.0406, 0.5181, 0.9653], ["O", 0.7784, 0.7694, 0.8456], ["O", 0.6816, 0.3533, 0.8539], ["O", 0.8662, 0.2726, 0.8491], ["O", 0.7953, 0.6397, 0.9632], ["Be", 0.0766, 0.489, 0.89], ["Be", 0.2145, 0.9834, 0.7376], ["O", 0.5862, 0.2772, 0.8022], ["Be", 0.5513, 0.3559, 0.7768], ["O", 0.2734, 0.8226, 0.8353], ["O", 0.3233, 0.1229, 0.962], ["O", 0.005, 0.4977, 0.6551], ["Be", 0.7192, 0.233, 0.6745], ["Be", 0.5047, 0.8222, 0.6686], ["La", 0.0141, 0.1294, 0.6993], ["O", 0.9006, 0.1893, 0.7454], ["La", 0.0266, 0.6316, 0.7008], ["Be", 0.0058, 0.359, 0.6672], ["O", 0.6498, 0.823, 0.6559], ["Be", 0.6679, 0.4255, 0.8207], ["O", 0.2844, 0.9559, 0.7655], ["Be", 0.9255, 0.8482, 0.7376], ["Be", 0.846, 0.406, 0.8573], ["O", 0.1345, 0.3264, 0.6568], ["Be", 0.0108, 0.3511, 0.9501], ["La", 0.3072, 0.5364, 0.7053], ["O", 0.8399, 0.0175, 0.7914], ["O", 0.3224, 0.996, 0.9123], ["La", 0.2117, 0.6583, 0.7882], ["O", 0.3438, 0.6842, 0.9644], ["O", 0.2405, 0.6843, 0.7325], ["O", 0.5196, 0.6124, 0.8771], ["O", 0.0237, 0.3743, 0.7021], ["O", 0.9476, 0.7737, 0.9047], ["O", 0.5021, 0.4707, 0.6583], ["O", 0.5631, 0.4975, 0.8003], ["Be", 0.1964, 0.6737, 0.9499], ["O", 0.1055, 0.2364, 0.8332], ["O", 0.5086, 0.7851, 0.7031], ["La", 0.4901, 0.2584, 0.8943], ["O", 0.7764, 0.5193, 0.7073], ["O", 0.4852, 0.9783, 0.9624], ["O", 0.8426, 0.6825, 0.7566], ["O", 0.6224, 0.0651, 0.8255], ["O", 0.1584, 0.0543, 0.8058], ["O", 0.9549, 0.8255, 0.7031], ["La", 0.7216, 0.7511, 0.9187], ["Be", 0.1745, 0.1243, 0.8396], ["O", 0.8579, 0.6939, 0.6551], ["O", 0.5054, 0.5723, 0.7421], ["La", 0.8673, 0.0274, 0.8461], ["O", 0.9641, 0.5359, 0.8739], ["O", 0.8666, 0.2146, 0.9653], ["O", 0.84, 0.205, 0.6574], ["O", 0.8442, 0.9935, 0.8999], ["O", 0.6484, 0.8451, 0.9646], ["O", 0.641, 0.3053, 0.6565], ["La", 0.3266, 0.4929, 0.9225], ["Be", 0.8917, 0.3208, 0.725], ["O", 0.1543, 0.3469, 0.9623], ["La", 0.6559, 0.7423, 0.7816], ["Be", 0.1237, 0.9315, 0.7818], ["Be", 0.4915, 0.3138, 0.6709], ["O", 0.4996, 0.8664, 0.7798], ["O", 0.1545, 0.8583, 0.6569], ["La", 0.3575, 0.443, 0.8413], ["La", 0.9931, 0.7568, 0.8502], ["Be", 0.5568, 0.9108, 0.8128], ["O", 0.0747, 0.9792, 0.75], ["Be", 0.4325, 0.467, 0.771], ["O", 0.1886, 0.6371, 0.9146], ["O", 0.0479, 0.4197, 0.8058], ["O", 0.6651, 0.3783, 0.7529], ["O", 0.3906, 0.2993, 0.764]]}, "definitions": "The barrier for holes is the channel's valence edge less the insulator's, and that for electrons is the insulator's conduction edge less the channel's. By our own rule, the glass's valence edge passes over one filled level for every 20 anions, which in oxides usually puts it 0.2 to 0.7 eV under the highest, and with nitrogen can put it further. Its conduction edge passes over up to as many empty levels that are spread over fewer than ten atoms.", "run_times": ["r²SCAN and HSE06 on the channel's crystal (8 atoms): 8 s on 16 vCPUs (Intel Xeon).", "melt, quench and vibrations of the glass with PET-MAD, 6 runs (121 atoms): 1,888 to 3,531 s each on 4 vCPUs (AMD EPYC, Intel Xeon).", "r²SCAN relaxation of the glass in the DFT code, 6 runs (121 atoms): 125 to 384 s each on 16 vCPUs (AMD EPYC, Intel Xeon).", "levels of the glass in the DFT code, once with HSE06 and twice with dielectric-dependent PBE0, 6 runs (121 atoms): 211 to 753 s each on 16 vCPUs (AMD EPYC, Intel Xeon).", "melt and quench of the insulator on the channel with PET-MAD, 10 runs (290 atoms): 890 to 1,743 s each on 16 vCPUs (AMD EPYC, Intel Xeon).", "r²SCAN relaxation of the stack in the DFT code, 10 runs (386 atoms): 164 to 440 s each on 16 vCPUs (AMD EPYC, Intel Xeon)."]}